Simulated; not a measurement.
{"formula": "Al2TeS2", "space_group": "I4_1md", "property": "effective masses", "method": {"name": "r²SCAN+rVV10 without spin–orbit coupling or phonons, as the bare bands' conductivity masses, averaged over each edge's carriers at 300 K", "program": "The DFT code and BoltzTraP2 26.3.1", "known_error": "In our tests against HSE06 with spin–orbit coupling, r²SCAN's mean masses were 8% off for the electrons of 12 semiconductors and 13% off for the holes of nine, which were mostly too light."}, "notes": ["A carrier's mass is the harmonic mean over directions.", "The distance to the next band is the least at one k-point, among the states within 0.1 eV of the edge.", "Spin–orbit coupling on its heavy atoms can change the masses markedly.", "Coordinates of k are in the reciprocal axes of the conventional cell.", "The remaining notes are on the crystal's structure and ground state.", "The gap in r²SCAN+rVV10 is typically 20 to 30% too narrow, by our tests."], "structure": {"cell": {"a": 7.061, "c": 10.098}, "sites": [["Al", "8b", 0, 0.2178, 0], ["Te", "4a", 0, 0, 0.5903], ["S", "8b", 0, 0.2592, 0.2234]], "relaxed_in": "r²SCAN+rVV10", "starting_structure": "a calculated one, made by putting other elements into a structure from the Materials Project or the Crystallography Open Database and relaxing it with the learned potential PET-OMat"}, "values": {"electron_mass_mₑ": 0.52, "electron_masses_by_direction_mₑ": {"in the ab plane": 0.49, "along c": 0.58}, "electron_density_of_states_mass_mₑ": 0.52, "effective_density_of_conduction_states_at_300_K_per_cm3": 9.4e+18, "conduction_bottom_at": "Γ", "distance_to_the_next_conduction_band_eV": 0.24, "hole_mass_mₑ": 2.4, "hole_masses_by_direction_mₑ": {"in the ab plane": 1.8, "along c": 9.3}, "hole_density_of_states_mass_mₑ": 8.6, "effective_density_of_valence_states_at_300_K_per_cm3": 6.3e+20, "valence_top_at": "near k = (0.36, 0.36, 0)", "distance_to_the_next_valence_band_eV": 0.02}, "ground_state": {"method": "r²SCAN+rVV10", "program": "dft", "energy_above_hull_meV_per_atom": 0, "magnetic_order": "none"}, "run_times": {"this_property": ["r²SCAN+rVV10 single point with band energies, 2 runs (10 atoms, 75 k-points): 8 s (bands at 1 k-point) and 13 s (bands at 27 k-points) on 4 vCPUs (AMD EPYC).", "r²SCAN+rVV10 single point with band energies, 5 runs (10 atoms, 75 k-points): from 11 s (bands at 123 k-points) to 23 s (bands at 320 k-points) on 16 vCPUs (AMD EPYC), summing to 87 s.", "BoltzTraP2, band interpolation and Boltzmann transport (10 atoms, 6 bands, 529 irreducible k-points): 12 s on 4 vCPUs (AMD EPYC).", "Together these used 25 vCPU-minutes."]}}